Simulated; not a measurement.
{"formula": "K3CeAc2S6", "space_group": "C2/m", "property": "effective masses", "method": {"name": "r²SCAN+rVV10 without spin–orbit coupling or phonons, as the bare bands' conductivity masses, averaged over each edge's carriers at 300 K", "program": "The DFT code and BoltzTraP2 26.3.1"}, "notes": ["A carrier's mass is the harmonic mean over directions.", "The distance to the next band is the least at one k-point, among the states within 0.1 eV of the edge.", "A density-of-states mass is that of one band with both spins which would hold as many carriers.", "Spin–orbit coupling on its heavy atoms can change the masses markedly.", "The moments are held in their order, which a real crystal may have lost at 300 K. Another order, even of nearly the same energy, can halve or double a heavy mass.", "Values are capped at 50 mₑ. A heavier mass is only rough, and the interpolation's noise can make it far too light.", "Coordinates of k are in the reciprocal axes of the conventional cell.", "The remaining notes are on the crystal's structure and ground state.", "r²SCAN leaves the 4f electron of trivalent Ce at the Fermi level, which can make an insulator a metal. A partly filled 4f shell has several states in r²SCAN, and a calculation can end in one that is up to 0.1 eV per atom above the lowest.", "r²SCAN+rVV10 can choose the wrong magnetic order, or give one to a crystal that really has none."], "caution": "Some of these results are doubtful; see the notes after them.", "structure": {"cell": {"a": 7.529, "b": 13.043, "c": 7.698, "beta": 109.04}, "sites": [["K", "2a", 0, 0, 0], ["K", "4g", 0, 0.3335, 0], ["Ce", "2d", 0, 0.5, 0.5], ["Ac", "4h", 0, 0.1667, 0.5], ["S", "4i", 0.2485, 0, 0.7148], ["S", "8j", 0.2336, 0.3383, 0.7158]], "relaxed_in": "r²SCAN+rVV10", "starting_structure": "a calculated one from the Alexandria database"}, "values": {"electron_mass_mₑ": 13, "electron_masses_by_direction_mₑ": {"at 2° from a": 10, "along b": 11, "at 2° from the normal to the ab plane": 22}, "electron_density_of_states_mass_mₑ": 11, "effective_density_of_conduction_states_at_300_K_per_cm3": 9.7e+20, "conduction_bottom_at": "zone-boundary point k = (0, 1, 0)", "distance_to_the_next_conduction_band_of_its_spin_eV": 0.0, "distance_to_the_conduction_bottom_of_the_other_spin_eV": 0.06, "hole_mass_mₑ": "over 50", "hole_masses_by_direction_mₑ": {"at 10° from [10−1]": "over 50", "along b": "over 50", "at 11° from [101]": "over 50"}, "hole_density_of_states_mass_mₑ": 19, "effective_density_of_valence_states_at_300_K_per_cm3": 2.1e+21, "valence_top_at": "Γ", "distance_to_the_next_valence_band_of_its_spin_eV": 2.04, "distance_to_the_valence_top_of_the_other_spin_eV": 2.02}, "ground_state": {"method": "r²SCAN+rVV10", "program": "dft", "energy_above_hull_meV_per_atom": 4, "magnetic_order": "ferromagnetic", "kind_of_order_is_decided_in_this_method": false}, "notes_on_the_results": {"notes": ["The valence band comes within 0.02 eV of its top at the zone-boundary point k = (0, 1, 0) too.", "Holes, whose edge lies at Γ: 840 mₑ at 10° from [10−1], 1400 along b and 1500 at 11° from [101], with a harmonic mean of 1200. Their band comes within 0.02 eV of that edge at the zone-boundary point k = (0, 1, 0), where the gap counts as direct. Their density-of-states mass, that of one band with both spins which would hold as many carriers as all their valleys do, is 19.1 mₑ. At the edge's own wavevector, the next band of its spin lies 2.04 eV lower. Among the states within 0.1 eV of the edge, that vertical distance is no smaller. The other spin's edge lies about 2.02 eV lower.", "The gap of these bands, 1.06 eV, is well under HSE06's, 3.23, so their edges may be other states than the real ones, or have other shapes.", "The conduction band may be cerium's 4f, which r²SCAN misplaces.", "A check of the slopes at some points suggests that the interpolation makes the electrons about 13% too heavy.", "The remaining notes are on the crystal's structure and ground state.", "The magnetic order is undecided, since the lowest states are too close to rank with confidence. The spins lie 7.5 Å or more apart and hardly couple, so they would be paramagnetic at all but the lowest temperatures.", "Beside the open 4f shell of trivalent Ce, the gap in r²SCAN+rVV10 usually opens at the 4f levels, and one of this size was typically a third of HSE06's in our tests."], "on_the_method": {"known_error": "We have no test on magnets or on bands as narrow as its electrons' and holes', whose masses depend strongly on the functional, and whose real carriers often hop as small polarons."}}, "run_times": {"this_property": ["r²SCAN+rVV10 single point with band energies, 6 runs (12 atoms, 120 k-points, spin-polarised): from 27 s (bands at 10 k-points) to 3.7 min (bands at 320 k-points) on 16 vCPUs, summing to 13 min.", "BoltzTraP2, band interpolation and Boltzmann transport (12 atoms, 8 bands, 573 irreducible k-points): 20 s on 4 vCPUs (AMD EPYC).", "Together these used 3.4 vCPU-hours."]}}